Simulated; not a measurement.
{"formula": "Ba2RuO4", "space_group": "I4/mmm", "property": "surface energy and work function", "of": {"face": "(0 0 1)", "termination": "O, with Ba at 0.11 Å beneath it as cut"}, "method": {"name": "r²SCAN on a slab", "program": "dft", "known_error": "In our r²SCAN tests on four faces of Fe and Ni, work functions were 0.25 to 1.0 eV too low, and Fe's mean surface energy matched measurement; other magnets' are untested."}, "notes": ["The slab was started in the crystal's magnetic order, and no other was tried at the face.", "The surface stress is rough: in our test on one face of a metal, it went from 0.8 to 1.9 N/m with the mesh and the thickness.", "The moments are sizes, for each element's outermost atoms, however deep those lie. Each is within a sphere whose radius is about 0.4 of its atom's shortest bond, so a change in that bond at the face changes the value by that alone.", "The cut breaks 12.5 Ba–O (2.70 Å) bonds per nm², for the two new faces together.", "The slab is bare and stoichiometric. A learned potential (PET-OMat) chose its cut and starting positions, from which r²SCAN relaxed it. A reconstruction may have been missed, and no other thickness was tried.", "The remaining notes are on the crystal's structure and ground state.", "Without a U, r²SCAN can turn an insulating oxide or halide with moments into a metal.", "r²SCAN can give a metal moments that are too large, or that the real one lacks, and can choose the wrong order."], "caution": "The crystal's structure or ground state is in some doubt; see the notes after the results.", "values": {"surface_energy_J_per_m2": 0.47, "work_function_eV": 1.75, "tensile_surface_stress_averaged_over_directions_N_per_m": 1.1, "outer_atoms_move_out_from_slab_middle_A": {"O": -0.03}, "moment_within_spheres_of_topmost_atoms_μB": {"Ru": 1.15}, "their_moment_within_spheres_in_the_crystal_μB": {"Ru": 1.14}}, "structure": {"cell": {"a": 4.002, "c": 13.385}, "sites": [["Ba", "4e", 0, 0, 0.3549], ["Ru", "2a", 0, 0, 0], ["O", "4c", 0, 0.5, 0], ["O", "4e", 0, 0, 0.1531]], "relaxed_in": "r²SCAN", "starting_structure": "a calculated one from the Materials Project", "slab": {"atoms": 14, "thickness_A": 13.4, "surface_cell": {"a": 4.0, "b": 4.0, "gamma": 90.0}}}, "ground_state": {"method": "r²SCAN", "program": "dft", "energy_above_hull_meV_per_atom": 0, "magnetic_order": "ferromagnetic", "kind_of_order_is_decided_in_this_method": false}, "notes_on_the_results": {"notes": ["The remaining notes are on the crystal's structure and ground state.", "The magnetic order is undecided, since the lowest states are too close to rank with confidence.", "The ground state leaves out spin–orbit coupling, which is strong on Ru, and can change or remove the moments, and with them the order and any gap."]}, "run_times": {"this_property": ["The learned potential PET-OMat, first guess at the structure, which DFT may not use (7 atoms): 13 s on 4 vCPUs (AMD EPYC).", "The learned potential PET-OMat, screening and relaxations of candidate slabs, 3 runs (at most 96 atoms): from 69 s (1 face) to 3.6 min (13 faces) on 16 vCPUs (AMD EPYC), summing to 6.7 min.", "r²SCAN relaxation in a fixed cell (14 atoms, 81 k-points, spin-polarised, cell with vacuum, 5 steps): 22 s on 16 vCPUs (AMD EPYC).", "r²SCAN single point, 2 runs (spin-polarised): 50 s (7 atoms, 1,960 k-points) and 63 s (14 atoms, 196 k-points, cell with vacuum) on 4 vCPUs.", "r²SCAN relaxation in a fixed cell, 4 runs (spin-polarised, cell with vacuum): from 78 s (21 atoms, 45 k-points, 7 steps) to 3.5 min (42 atoms, 25 k-points, 7 steps) on 16 vCPUs (AMD EPYC), summing to 8.1 min.", "r²SCAN single point, 7 runs (spin-polarised): from 34 s (7 atoms, 2,300 k-points) to 3.2 min (42 atoms, 56 k-points, cell with vacuum) on 16 vCPUs (AMD EPYC), summing to 12 min.", "Together these used 7.5 vCPU-hours.", "These runs were for 5 cuts of its faces together."]}}